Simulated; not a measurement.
{"material": "Si₀.₇₈₁₂₅Ge₀.₂₁₈₇₅/Si₀.₅₉₃₇₅Ge₀.₃₁₂₅Sn₀.₀₉₃₇₅ on Ge(001)", "family": "junctions of silicon, germanium and tin", "design": {"substrate": "Ge", "face": "001", "first": "Si0.78125Ge0.21875", "second": "Si0.59375Ge0.3125Sn0.09375"}, "junction": "Si₀.₇₈₁₂₅Ge₀.₂₁₈₇₅/Si₀.₅₉₃₇₅Ge₀.₃₁₂₅Sn₀.₀₉₃₇₅ on Ge(001)", "substrate": "Ge", "face": "001", "method": "VASP 6.6.1. Each layer is strained to the substrate's lattice and relaxed in r²SCAN+rVV10. Its band edges are HSE06's, plus the shift that spin–orbit coupling gives the valence edge in r²SCAN. A superlattice of the two, relaxed in r²SCAN, lines them up. An alloy's conduction edge is the centre of its lowest unfolded valley. In both layers, high levels have a lower weight in that centre, which falls to nothing between 1.2 and 1.6 eV above the mean energy of the lower half of the valley's weight. In both layers, the small cell gives only each valley's mean over its equivalent points, which is split as the same strain splits it in the parent crystals, by their HSE06 runs. A parent with no gap, or with no run under this sign of strain, takes a similar crystal's splitting. In group IV, X keeps the small cell's own splitting. An alloy's valence edge comes from the centre of its cell's three top levels, split again by the standard three-band formula, with its parents' calculated splitting under this strain and the cell's own strength of spin–orbit coupling.", "check_against_measurements": {"summary": "Against 19 measured junctions on (001), the barrier for holes missed by 0.10 eV on average, which passed narrowly. Most were measured by only one laboratory each, 17 have pure silicon as one side, and only three differ in tin, by up to 10%. The four barriers for electrons all join silicon to alloys with at most 35% germanium, so those in germanium-rich or tin alloys are unchecked, as are junctions of germanium with its tin alloys, the (110) face and the gaps.", "properties": {"barrier for holes": {"bar": "met", "least_change_taken_as_resolved": "0.2 eV"}, "barrier for electrons": {"bar": "missed, with only four measured junctions against the six needed, though those were 0.05 eV off on average", "least_change_taken_as_resolved": "0.2 eV"}}}, "limits": "The atoms are at rest and the interfaces abrupt. Each layer is taken as coherent and uniform, whether or not it could be grown so. This method's gaps are mostly too small, by up to about 0.3 eV in cubic III–V compounds, 0.5 in cubic II–VI ones and 0.9 in ZnO, so it can close a narrow gap that is really open. Against the centre of the top levels in cells of 256 atoms, in r²SCAN without spin–orbit coupling, an alloy's valence edge was mostly within 0.04 eV, but up to 0.12 too low in alloys of very unlike anions, whose highest, partly localised level lay up to 0.18 above it. The small cell also mixes the valleys, so the conduction edge can lie 0.3 eV or more above the cell's lowest level, and is then uncertain by about 0.1. The check against measurements was made without the lower weight of high levels or the parents' splitting of the valleys, so it doesn't test those steps.", "definition": "A barrier is the step in energy that a carrier meets in passing from the first layer into the second, as the mean of the superlattice's two interfaces. For electrons it is the second layer's conduction edge less the first's, and for holes the first layer's valence edge less the second's.", "barriers_eV": {"HSE06": {"electrons": 0.349, "holes": -0.056}, "HSE06 with spin–orbit coupling": {"electrons": 0.349, "holes": -0.092}}, "alignment_as_calculated": "of type II, with electrons in the first layer and holes in the second, whose edges lie 0.45 eV apart, though its smaller barrier is near enough to zero for the method's error to change the type", "first_layer": {"material": "Si0.78125Ge0.21875", "cell": "one special quasirandom structure of 32 atoms", "unstrained_a_by_Vegards_law_A": 5.48, "mean_strain_in_plane_percent": 3.1, "strain_along_growth_axis_percent": -2.53, "mean_tensile_stress_in_plane_GPa": 5.1, "mean_bond_lengths_A": {"Ge–Ge": 2.465, "Si–Ge": 2.422, "Si–Si": 2.388}, "band_gap_eV": {"HSE06": 0.549, "HSE06 with spin–orbit coupling": 0.544}, "HSE06_valleys_above_conduction_edge_eV": {"Δ": [0.5, 0.5, 0.0], "X": [0.6, 0.59, 0.16], "L": [0.84, 0.84, 0.84, 0.84], "Γ": [2.16]}, "splitting_of_top_two_valence_bands_from_its_parents_under_this_strain_eV": 0.366, "small_cells_own_highest_level_above_the_valence_edge_eV": -0.005, "structure_before_relaxing": {"cell_A": [[7.99, 0.0, 0.0], [0.0, 7.99, 0.0], [0.0, 0.0, 10.65]], "symbols": ["Si", "Si", "Si", "Si", "Si", "Si", "Si", "Si", "Si", "Si", "Ge", "Si", "Si", "Si", "Ge", "Si", "Si", "Si", "Si", "Si", "Si", "Si", "Si", "Ge", "Ge", "Si", "Si", "Si", "Ge", "Ge", "Ge", "Si"], "positions_A": [[0.0, 0.0, 0.666], [1.998, 0.0, 1.997], [1.998, 1.998, 3.328], [0.0, 1.998, 4.659], [0.0, 0.0, 5.99], [1.998, 0.0, 7.322], [1.998, 1.998, 8.653], [0.0, 1.998, 9.984], [0.0, 3.995, 0.666], [1.998, 3.995, 1.997], [1.998, 5.993, 3.328], [0.0, 5.993, 4.659], [0.0, 3.995, 5.99], [1.998, 3.995, 7.322], [1.998, 5.993, 8.653], [0.0, 5.993, 9.984], [3.995, 0.0, 0.666], [5.993, 0.0, 1.997], [5.993, 1.998, 3.328], [3.995, 1.998, 4.659], [3.995, 0.0, 5.99], [5.993, 0.0, 7.322], [5.993, 1.998, 8.653], [3.995, 1.998, 9.984], [3.995, 3.995, 0.666], [5.993, 3.995, 1.997], [5.993, 5.993, 3.328], [3.995, 5.993, 4.659], [3.995, 3.995, 5.99], [5.993, 3.995, 7.322], [5.993, 5.993, 8.653], [3.995, 5.993, 9.984]]}, "structure_after_relaxing": {"cell_A": [[7.99, 0.0, 0.0], [0.0, 7.99, 0.0], [0.0, 0.0, 10.683]], "symbols": ["Si", "Si", "Si", "Si", "Si", "Si", "Si", "Si", "Si", "Si", "Ge", "Si", "Si", "Si", "Ge", "Si", "Si", "Si", "Si", "Si", "Si", "Si", "Si", "Ge", "Ge", "Si", "Si", "Si", "Ge", "Ge", "Ge", "Si"], "positions_A": [[0.001, 0.008, 0.679], [1.99, 0.024, 1.988], [1.992, 1.987, 3.33], [0.004, 1.99, 4.661], [-0.003, 0.008, 5.997], [1.989, 0.023, 7.312], [1.964, 1.99, 8.657], [-0.0, 1.988, 10.02], [-0.003, 3.985, 0.676], [1.97, 3.971, 2.013], [1.987, 6.004, 3.34], [-0.021, 6.0, 4.695], [0.021, 3.989, 5.979], [1.968, 3.974, 7.338], [1.989, 6.001, 8.68], [0.004, 6.0, 10.067], [3.994, -0.015, 0.697], [6.0, -0.001, 2.01], [6.0, 1.991, 3.337], [3.993, 1.97, 4.636], [3.998, 0.012, 6.001], [6.002, 0.027, 7.319], [6.025, 1.965, 8.679], [3.995, 1.968, 9.992], [3.999, 4.011, 0.694], [6.021, 3.995, 2.035], [6.003, 5.999, 3.347], [4.016, 6.02, 4.67], [3.972, 3.984, 5.983], [6.022, 3.969, 7.346], [6.0, 6.027, 8.703], [3.99, 6.021, 10.041]]}}, "second_layer": {"material": "Si0.59375Ge0.3125Sn0.09375", "cell": "one special quasirandom structure of 32 atoms", "unstrained_a_by_Vegards_law_A": 5.603, "mean_strain_in_plane_percent": 0.84, "strain_along_growth_axis_percent": -0.8, "mean_tensile_stress_in_plane_GPa": 1.4, "mean_bond_lengths_A": {"Ge–Ge": 2.459, "Ge–Sn": 2.586, "Si–Ge": 2.422, "Si–Si": 2.375, "Si–Sn": 2.546}, "band_gap_eV": {"HSE06": 0.842, "HSE06 with spin–orbit coupling": 0.801}, "HSE06_valleys_above_conduction_edge_eV": {"Δ": [0.14, 0.14, 0.0], "X": [0.23, 0.24, 0.05], "L": [0.46, 0.46, 0.46, 0.46], "Γ": [1.35]}, "splitting_of_top_two_valence_bands_from_its_parents_under_this_strain_eV": 0.082, "small_cells_own_highest_level_above_the_valence_edge_eV": -0.007, "structure_before_relaxing": {"cell_A": [[7.99, 0.0, 0.0], [0.0, 7.99, 0.0], [0.0, 0.0, 11.118]], "symbols": ["Si", "Si", "Ge", "Si", "Si", "Si", "Ge", "Si", "Si", "Ge", "Si", "Si", "Si", "Ge", "Ge", "Sn", "Sn", "Si", "Si", "Si", "Si", "Si", "Ge", "Ge", "Si", "Ge", "Si", "Ge", "Si", "Sn", "Si", "Ge"], "positions_A": [[0.0, 0.0, 0.695], [1.998, 0.0, 2.085], [1.998, 1.998, 3.474], [0.0, 1.998, 4.864], [0.0, 0.0, 6.254], [1.998, 0.0, 7.644], [1.998, 1.998, 9.034], [0.0, 1.998, 10.423], [0.0, 3.995, 0.695], [1.998, 3.995, 2.085], [1.998, 5.993, 3.474], [0.0, 5.993, 4.864], [0.0, 3.995, 6.254], [1.998, 3.995, 7.644], [1.998, 5.993, 9.034], [0.0, 5.993, 10.423], [3.995, 0.0, 0.695], [5.993, 0.0, 2.085], [5.993, 1.998, 3.474], [3.995, 1.998, 4.864], [3.995, 0.0, 6.254], [5.993, 0.0, 7.644], [5.993, 1.998, 9.034], [3.995, 1.998, 10.423], [3.995, 3.995, 0.695], [5.993, 3.995, 2.085], [5.993, 5.993, 3.474], [3.995, 5.993, 4.864], [3.995, 3.995, 6.254], [5.993, 3.995, 7.644], [5.993, 5.993, 9.034], [3.995, 5.993, 10.423]]}, "structure_after_relaxing": {"cell_A": [[7.99, 0.0, 0.0], [0.0, 7.99, 0.0], [0.0, 0.0, 11.117]], "symbols": ["Si", "Si", "Ge", "Si", "Si", "Si", "Ge", "Si", "Si", "Ge", "Si", "Si", "Si", "Ge", "Ge", "Sn", "Sn", "Si", "Si", "Si", "Si", "Si", "Ge", "Ge", "Si", "Ge", "Si", "Ge", "Si", "Sn", "Si", "Ge"], "positions_A": [[0.005, 0.11, 0.84], [1.887, -0.008, 2.202], [1.995, 1.968, 3.53], [-0.012, 1.991, 4.884], [-0.006, -0.005, 6.244], [2.006, 0.02, 7.565], [1.951, 1.979, 9.007], [0.015, 1.967, 10.499], [-0.006, 3.886, 0.753], [2.004, 4.0, 2.095], [1.946, 6.018, 3.481], [0.015, 5.999, 4.857], [0.083, 3.999, 6.112], [1.989, 3.967, 7.531], [2.061, 6.002, 8.892], [-0.012, 6.023, 10.459], [3.988, -0.011, 0.785], [6.1, 0.023, 2.235], [5.999, 1.987, 3.553], [4.009, 1.973, 4.856], [4.0, 0.045, 6.247], [5.982, 0.004, 7.6], [6.043, 1.9, 9.089], [3.981, 2.075, 10.392], [4.004, 4.001, 0.691], [5.989, 3.971, 2.125], [6.042, 6.003, 3.504], [3.979, 6.024, 4.829], [3.917, 3.959, 6.116], [6.006, 3.998, 7.57], [5.919, 6.102, 8.973], [4.005, 5.913, 10.354]]}}, "superlattice_before_relaxing": {"cell_A": [[7.99, 0.0, 0.0], [0.0, 7.99, 0.0], [0.0, 0.0, 32.699]], "symbols": ["Si", "Si", "Si", "Si", "Si", "Si", "Si", "Si", "Si", "Si", "Ge", "Si", "Si", "Si", "Ge", "Si", "Si", "Si", "Si", "Si", "Si", "Si", "Si", "Ge", "Ge", "Si", "Si", "Si", "Ge", "Ge", "Ge", "Si", "Si", "Si", "Si", "Si", "Si", "Si", "Ge", "Si", "Si", "Si", "Si", "Si", "Ge", "Si", "Si", "Si", "Si", "Si", "Ge", "Si", "Si", "Si", "Ge", "Si", "Si", "Ge", "Si", "Si", "Si", "Ge", "Ge", "Sn", "Sn", "Si", "Si", "Si", "Si", "Si", "Ge", "Ge", "Si", "Ge", "Si", "Ge", "Si", "Sn", "Si", "Ge", "Si", "Si", "Ge", "Si", "Si", "Ge", "Si", "Si", "Sn", "Si", "Si", "Si", "Si", "Ge", "Si", "Ge"], "positions_A": [[0.001, 0.008, 0.679], [1.99, 0.024, 1.988], [1.992, 1.987, 3.33], [0.004, 1.99, 4.661], [7.988, 0.008, 5.997], [1.989, 0.023, 7.312], [1.964, 1.99, 8.657], [7.99, 1.988, 10.02], [7.987, 3.985, 0.676], [1.97, 3.971, 2.013], [1.987, 6.004, 3.34], [7.97, 6.0, 4.695], [0.021, 3.989, 5.979], [1.968, 3.974, 7.338], [1.989, 6.001, 8.68], [0.004, 6.0, 10.067], [3.994, 7.976, 0.697], [6.0, 7.99, 2.01], [6.0, 1.991, 3.337], [3.993, 1.97, 4.636], [3.998, 0.012, 6.001], [6.002, 0.027, 7.319], [6.025, 1.965, 8.679], [3.995, 1.968, 9.992], [3.999, 4.011, 0.694], [6.021, 3.995, 2.035], [6.003, 5.999, 3.347], [4.016, 6.02, 4.67], [3.972, 3.984, 5.983], [6.022, 3.969, 7.346], [6.0, 6.027, 8.703], [3.99, 6.021, 10.041], [0.001, 0.008, 11.362], [1.99, 0.024, 12.67], [1.992, 1.987, 14.012], [0.004, 1.99, 15.343], [7.987, 3.985, 11.358], [1.97, 3.971, 12.695], [1.987, 6.004, 14.022], [7.97, 6.0, 15.377], [3.994, 7.976, 11.38], [6.0, 7.99, 12.692], [6.0, 1.991, 14.019], [3.993, 1.97, 15.318], [3.999, 4.011, 11.376], [6.021, 3.995, 12.717], [6.003, 5.999, 14.03], [4.016, 6.02, 15.353], [0.005, 0.11, 16.864], [1.887, 7.983, 18.226], [1.995, 1.968, 19.554], [7.979, 1.991, 20.908], [7.985, 7.986, 22.268], [2.006, 0.02, 23.589], [1.951, 1.979, 25.031], [0.015, 1.967, 26.523], [7.985, 3.886, 16.777], [2.004, 4.0, 18.119], [1.946, 6.018, 19.505], [0.015, 5.999, 20.881], [0.083, 3.999, 22.135], [1.989, 3.967, 23.555], [2.061, 6.002, 24.916], [7.979, 6.023, 26.482], [3.988, 7.979, 16.809], [6.1, 0.023, 18.258], [5.999, 1.987, 19.577], [4.009, 1.973, 20.88], [4.0, 0.045, 22.27], [5.982, 0.004, 23.624], [6.043, 1.9, 25.113], [3.981, 2.075, 26.416], [4.004, 4.001, 16.715], [5.989, 3.971, 18.148], [6.042, 6.003, 19.528], [3.979, 6.024, 20.852], [3.917, 3.959, 22.14], [6.006, 3.998, 23.594], [5.919, 6.102, 24.997], [4.005, 5.913, 26.378], [0.005, 0.11, 27.981], [1.887, 7.983, 29.343], [1.995, 1.968, 30.671], [7.979, 1.991, 32.025], [7.985, 3.886, 27.894], [2.004, 4.0, 29.236], [1.946, 6.018, 30.621], [0.015, 5.999, 31.998], [3.988, 7.979, 27.926], [6.1, 0.023, 29.375], [5.999, 1.987, 30.694], [4.009, 1.973, 31.997], [4.004, 4.001, 27.832], [5.989, 3.971, 29.265], [6.042, 6.003, 30.645], [3.979, 6.024, 31.969]]}, "superlattice_after_relaxing": {"cell_A": [[7.99, 0.0, 0.0], [0.0, 7.99, 0.0], [0.0, 0.0, 32.699]], "symbols": ["Si", "Si", "Si", "Si", "Si", "Si", "Si", "Si", "Si", "Si", "Ge", "Si", "Si", "Si", "Ge", "Si", "Si", "Si", "Si", "Si", "Si", "Si", "Si", "Ge", "Ge", "Si", "Si", "Si", "Ge", "Ge", "Ge", "Si", "Si", "Si", "Si", "Si", "Si", "Si", "Ge", "Si", "Si", "Si", "Si", "Si", "Ge", "Si", "Si", "Si", "Si", "Si", "Ge", "Si", "Si", "Si", "Ge", "Si", "Si", "Ge", "Si", "Si", "Si", "Ge", "Ge", "Sn", "Sn", "Si", "Si", "Si", "Si", "Si", "Ge", "Ge", "Si", "Ge", "Si", "Ge", "Si", "Sn", "Si", "Ge", "Si", "Si", "Ge", "Si", "Si", "Ge", "Si", "Si", "Sn", "Si", "Si", "Si", "Si", "Ge", "Si", "Ge"], "positions_A": [[-0.011, -0.001, 0.632], [1.989, 0.026, 1.946], [1.99, 1.983, 3.311], [0.006, 1.99, 4.655], [7.989, 0.008, 5.996], [1.993, 0.023, 7.312], [1.966, 1.984, 8.662], [7.992, 1.974, 10.022], [7.978, 3.998, 0.695], [1.979, 3.973, 1.999], [1.994, 6.011, 3.32], [7.974, 6.003, 4.685], [0.024, 3.99, 5.978], [1.968, 3.974, 7.345], [1.992, 6.007, 8.689], [0.006, 6.013, 10.075], [4.009, 8.007, 0.664], [6.004, 7.985, 1.993], [6.002, 1.989, 3.328], [3.991, 1.965, 4.624], [3.997, 0.014, 5.998], [5.998, 0.027, 7.318], [6.022, 1.958, 8.688], [3.992, 1.964, 10.012], [4.011, 3.983, 0.668], [6.014, 4.004, 2.041], [5.999, 6.005, 3.347], [4.014, 6.026, 4.668], [3.97, 3.982, 5.98], [6.022, 3.969, 7.352], [5.996, 6.034, 8.715], [3.987, 6.024, 10.066], [0.004, 0.011, 11.402], [1.994, 0.025, 12.732], [1.973, 2.016, 14.058], [-0.009, 1.994, 15.423], [7.989, 3.981, 11.329], [1.937, 3.966, 12.697], [1.965, 5.971, 14.058], [7.95, 5.993, 15.443], [3.99, 7.977, 11.416], [5.995, 7.992, 12.734], [6.014, 2.017, 14.046], [3.999, 2.114, 15.32], [3.996, 4.008, 11.404], [6.054, 3.988, 12.704], [6.022, 5.969, 14.034], [4.032, 5.872, 15.325], [-0.023, -0.0, 16.774], [1.878, 7.961, 18.151], [1.969, 1.953, 19.501], [7.98, 1.984, 20.896], [7.985, 7.986, 22.263], [2.008, 0.024, 23.58], [1.954, 1.977, 25.027], [0.021, 1.963, 26.525], [7.977, 3.991, 16.743], [1.988, 4.02, 18.109], [1.951, 6.031, 19.49], [0.018, 6.005, 20.871], [0.085, 3.998, 22.122], [1.993, 3.962, 23.542], [2.064, 6.003, 24.905], [7.984, 6.027, 26.481], [4.017, 7.986, 16.761], [6.112, 0.004, 18.235], [6.019, 1.98, 19.546], [4.003, 1.963, 20.83], [3.998, 0.053, 22.255], [5.98, 0.007, 23.616], [6.044, 1.896, 25.116], [3.978, 2.067, 26.425], [4.006, 3.996, 16.742], [6.001, 3.988, 18.149], [6.037, 6.007, 19.531], [3.976, 6.028, 20.849], [3.916, 3.946, 22.114], [6.002, 3.994, 23.586], [5.916, 6.105, 24.994], [4.001, 5.922, 26.381], [0.02, 0.112, 27.995], [1.879, 7.989, 29.406], [1.995, 2.007, 30.72], [7.956, 2.03, 32.055], [7.987, 3.884, 27.89], [2.007, 4.002, 29.235], [1.938, 5.988, 30.655], [-0.005, 5.962, 32.032], [3.975, 7.979, 27.958], [6.111, 0.025, 29.382], [6.001, 1.996, 30.695], [4.034, 1.974, 32.027], [4.004, 4.003, 27.827], [5.988, 3.971, 29.256], [6.054, 5.996, 30.637], [4.002, 6.023, 31.956]]}, "run_times": ["r²SCAN+rVV10 relaxation of a strained layer in VASP, 2 runs (32 atoms): 1,045 to 1,416 s each on 16 vCPUs (AMD EPYC, Intel Xeon).", "r²SCAN and HSE06 levels of a strained layer in VASP, 2 runs (32 atoms): 978 to 1,352 s each on 16 vCPUs (AMD EPYC).", "r²SCAN levels of a strained layer, without and with spin–orbit coupling, in VASP, 2 runs (32 atoms): 426 to 483 s each on 16 vCPUs (AMD EPYC, Intel Xeon).", "r²SCAN relaxation of the superlattice in VASP (96 atoms): 1,081 s on 60 vCPUs (AMD EPYC)."]}